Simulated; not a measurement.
{"formula": "CoMnAlO4", "space_group": "P4_122", "property": "refractive index and optical absorption", "method": {"name": "r²SCAN+U by independent particles, moved to HSE06's gap, without excitons, local fields, phonons or spin–orbit coupling", "program": "dft", "known_error": "We have no test on magnets, and in our tests on 54 other crystals with direct gaps over 1.2 eV, it missed the refractive index measured below the gap by 3% on average."}, "notes": ["HSE06 can hold up moments and open a false gap in a compound that is really a metal, as many with one d electron or a mixed valence are.", "The onsets share the error of HSE06's gap. In our tests on 44 magnetic insulators of 3d metals, HSE06 missed the measured gap, mostly an edge of absorption, by 0.7 eV on average, and was usually too wide.", "The remaining notes are on the crystal's structure and ground state.", "In our tests on oxides, the gap in r²SCAN with a U missed measured ones by 0.5 eV on average, and was about as often too wide as too narrow.", "r²SCAN+U can choose the wrong magnetic order, or give one to a crystal that really has none."], "caution": "Some of these results are doubtful; see the notes after them.", "structure": {"cell": {"a": 5.731, "c": 8.635}, "sites": [["Co", "4c", 0.2484, 0.2484, 0.375], ["Mn", "4a", 0, 0.2575, 0], ["Al", "4b", 0.5, 0.2561, 0], ["O", "8d", 0.0379, 0.2567, 0.749], ["O", "8d", 0.2587, 0.4819, 0.9788]], "relaxed_in": "r²SCAN+U (U = 2.3 eV on Co and 1.7 eV on Mn)", "starting_structure": "a calculated one from the Open Quantum Materials Database"}, "values": {"refractive_index_at_long_wavelengths": 2.03, "electronic_permittivity": 4.11, "refractive_index_at_589_nm": 2.16, "refractive_index_at_589_nm_by_polarisation": {"across c": 2.25, "along c": 1.98}, "birefringence_at_long_wavelengths": 0.193, "birefringence_at_589_nm": 0.266, "abbe_number": null, "onset_of_direct_absorption_at_1_per_μm_eV": 2.19, "onset_above_band_gap_eV": 0.3, "onset_of_direct_absorption_at_10_per_μm_eV": 3.47, "direct_absorption_at_589_nm_per_μm": 0.34, "efficiency_of_an_ideal_solar_cell_0.5_μm_thick_by_direct_absorption_percent": 16.0}, "ground_state": {"method": "r²SCAN+U", "program": "dft", "energy_above_hull_meV_per_atom": 16, "magnetic_order": "ferrimagnetic"}, "notes_on_the_results": {"notes": ["Every transition is moved up by 1.31 eV, which makes the least direct gap 1.90 eV, as in HSE06. That is also its band gap, to within 0.02 eV.", "The transition across r²SCAN+U's least direct gap, at M, is forbidden or nearly so: its Kane energy 2|p|²/m is under 0.01 eV. No transition at that point up to 3.0 eV higher has a mean Kane energy of 1 eV.", "The polarisations' onsets lie close together: their spread, from where one reaches 1 per μm to where all do, is 0.01 eV.", "Up to 9 eV, the mean ε₂, smoothed by 0.1 eV, has peaks of 0.51 at 2.5 eV, 1.7 at 3.6 eV and 4.1 at 7.4 eV.", "Light of 589 nm lies above the direct gap, so the index there is the real part of a complex one, which we haven't tested and which can change fast with the wavelength. The mean index rises by 0.0134 from 656 to 486 nm, for an Abbe number of 86.9, which doesn't count, since the crystal absorbs at or near those wavelengths.", "Sunlight (AM1.5G) offers 17.2 mA/cm² above the band gap of 1.89 eV, of which a film 500 nm thick on a mirror, with no reflection at its front, absorbs 11.0. With only the radiative loss of a perfect absorber with that gap, a film's efficiency would be 16.0%. That is as uncertain as the absorption near the edge.", "The shift exceeds the gap that it corrects, so the strength of the absorption near the edge is uncertain. Where that absorption is strong, the index is uncertain too, even at long wavelengths. In a magnet one shift for all transitions is crude, and those within an ion's own shell, which colour many such crystals, are missing."]}, "run_times": {"this_property": ["HSE06 single point with band energies (28 atoms, 32 k-points, bands at 2 k-points, spin-polarised): 1.8 min on 16 vCPUs (AMD EPYC).", "r²SCAN+U single point with independent-particle optics (28 atoms, 150 k-points, 75-point k-mesh for the optics, 229 bands, k·p interpolation between the k-points, spin-polarised): 82 s on 16 vCPUs (AMD EPYC).", "r²SCAN+U single point with independent-particle optics (28 atoms, 150 k-points, 1 k-point for the optics, 74 empty bands, spin-polarised): 93 s on 16 vCPUs (AMD EPYC).", "Together these used 76 vCPU-minutes."]}}